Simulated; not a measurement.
{"formula": "Cs3CdBr5", "space_group": "I4/mcm", "property": "relaxed structure and formation energy", "method": {"name": "r²SCAN+rVV10", "program": "dft", "known_error": "On compounds with a large volume per atom in our tests, it missed measured formation enthalpies by 0.06 eV per atom and volumes by 1.7% on average. Its competing phases and elements may have used one too. Put on one zero, their energies agreed within 0.13 meV per atom in nine of ten, but about one magnetic run in fifty ended in another state."}, "notes": ["A learned potential took the relaxation's first steps, and DFT finished it. No distortion of lower symmetry was looked for, except any that an order of spins or orbitals brings, so the crystal may be unstable against one.", "The hull is built from a list of measured and predicted phases of these elements, in the same method. Most of those were relaxed by a learned potential and then loosely by DFT, which in a few left the potential's cell as it was.", "A label such as Cs1 counts that element's sites, in the structure's order.", "The formation energy is relative to bcc Cs, hcp Cd and solid Br₂.", "Our list of phases has no other structure of this formula, so none was compared.", "The gap of a halide in r²SCAN+rVV10 is typically 25 to 35% too narrow, by our tests."], "values": {"formation_energy_eV_per_atom": -1.736, "energy_above_hull_meV_per_atom": 12, "cohesive_energy_eV_per_atom": 2.97, "band_gap_eV": 3.66, "gap_is_direct": true, "least_direct_gap_eV": 3.66, "density_g_per_cm3": 4.31, "volume_Å3_per_atom": 39.0, "magnetic_order": "none", "dimensions_of_bonding": 3, "is_polar": false, "nearest_neighbours_Å": {"Cd–Br": 2.59, "Cs–Br": 3.5}, "neighbours": {"Cs1": "10 Br (8 at 3.89 and 2 at 3.96 Å)", "Cs2": "8 Br (2 at 3.50, 2 at 3.57 and 4 at 3.76 Å)", "Cd": "4 Br at 2.59 Å [CdBr₄ tetrahedron]", "Br1": "6 Cs (4 at 3.57 and 2 at 3.96 Å)", "Br2": "1 Cd at 2.59 Å and 5 Cs (1 at 3.50, 2 at 3.76 and 2 at 3.89 Å)"}, "lowest_mixture_of_other_formulas": [{"formula": "CsCdBr3", "space_group": "P6_3/mmc", "share_of_atoms": 0.556, "formation_energy_eV_per_atom": -1.498, "structure_is_from": "the Materials Project"}, {"formula": "CsBr", "space_group": "Pm-3m", "share_of_atoms": 0.444, "formation_energy_eV_per_atom": -2.06, "structure_is_from": "the Materials Project"}], "energy_above_that_mixture_meV_per_atom": 12}, "measured": ["Measured at an unlisted temperature: a = 9.563 Å and c = 15.862 Å (Kristallografiya 37, 583, 1992; COD 1537104). The relaxed volume is 3.2% smaller. In the measured cell, the relaxed fractional coordinates put every atom within 0.08 Å of its measured place. One Cs atom's nearest Cs in the measured crystal lies at 4.28 Å, and in the relaxed one those two lie 4.07 Å apart. Either the calculation or the measurement may be at fault, since published coordinates are often much less sure than the cell.", "Measured: volume 40.29 Å³/atom (diffraction)."], "structure": {"cell": {"a": 9.419, "c": 15.826}, "sites": [["Cs", "4a", 0, 0, 0.25], ["Cs", "8h", 0.1526, 0.6526, 0], ["Cd", "4b", 0, 0.5, 0.25], ["Br", "4c", 0, 0, 0], ["Br", "16l", 0.155, 0.655, 0.3489]], "relaxed_in": "r²SCAN+rVV10", "before_relaxation": {"source": "a measured one from the Crystallography Open Database", "space_group": "I4/mcm", "cell": {"a": 9.563, "c": 15.862}, "sites": [["Cs", "4a", 0, 0, 0.25], ["Cs", "8h", 0.1582, 0.6582, 0], ["Cd", "4b", 0, 0.5, 0.25], ["Br", "4c", 0, 0, 0], ["Br", "16l", 0.1504, 0.6504, 0.3487]]}}, "notes_on_the_results": {"notes": ["The relaxed crystal is itself among the listed phases, one from the Materials Project, and the Materials Project or the COD lists a sample in its space group.", "No moments survive from a start with parallel spins.", "The band gap is direct, at Γ. The valence bands are as high at the zone-boundary point k = (0.5, 0.5, 0), to within 0.01 eV. Here k is in the reciprocal axes of the conventional cell."]}, "run_times": {"relaxation_and_ground_state": ["r²SCAN+rVV10 single point (18 atoms, 16 k-points, spin-polarised): 19 s on 4 vCPUs (AMD EPYC).", "r²SCAN+rVV10 relaxation, 2 runs (18 atoms): 9 s (75 k-points, 2 steps) and 14 s (16 k-points, 6 steps) on 16 vCPUs (AMD EPYC).", "r²SCAN+rVV10 single point with band energies, 2 runs (18 atoms, 16 k-points): 12 s (bands at 31 k-points) and 13 s (bands at 17 k-points) on 16 vCPUs (AMD EPYC).", "Together these used 14 vCPU-minutes."]}}